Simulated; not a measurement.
{"step": "SiH2OCH3* → CH3O* + SiH2*", "face": "NbSi₂(10-12)", "about": "Part of a network of reactions for the thermal atomic layer deposition of NbSi2 on itself. The slab was cut from the crystal at rev-vdW-DF2's lattice (a = 4.810, c = 6.607 Å), and is 7.6 Å thick, with its lowest 52% of atoms held and Si outermost. In rev-vdW-DF2 it had the lowest surface energy, by only 1 to 3%, of 24 endings of 6 low-index faces that aren't polar, each in its smallest cell, at chemical potentials midway between those of the film's equilibria with its two neighbouring solids. In rev-vdW-DF2's tests of this slab with Cl, CO and an adatom, a finer k-mesh than the energies' moved an energy of adsorption by up to 0.006 eV (0.5%), a wider cell (where the site was the same) by 0.01 eV (1.0%), and more held layers by 0.03 eV (2.5%), where the percentages are of those energies' mean size.", "method": "Plane-wave PAW DFT in our DFT code. rev-vdW-DF2 made the structures and vibrations, from starts that learned potentials proposed, and r²SCAN+rVV10, optB88-vdW and RPBE are single points on those structures. optB88-vdW is close kin to rev-vdW-DF2, so their agreement shows little, and RPBE has no dispersion, so it binds large fragments too weakly. A star marks what is adsorbed. Each fragment is alone in its cell on a clean face, where a film that grows is crowded and rough. Energies are electronic, with no zero-point energy unless they say so. The slab is Nb27Si60, with its lowest 45 atoms held, in a cell of 1.53 nm² by 25 Å, with a dipole correction. Its k-mesh is 2×2 shifted for structures and 3×3 shifted for energies, which are extrapolated from a Gaussian smearing of 0.2 eV. Each energy had a search for lower electronic states. rev-vdW-DF2's also tested for a magnet, and the other methods have spin only where it found one. Wavenumbers are with the slab held still, so by the reduced mass the stretch of a bond to one of its atoms is too low, by up to about half where that atom is much the lighter. Reactants and products are each at their lowest found, and apart, from runs that aren't among those timed here. Atoms count as bonded within 1.22 times the sum of their covalent radii plus 0.1 Å, and hollows of different stacking aren't told apart.", "search": "The learned potential PET-MAD began 18 scans and 40 guesses with the bonds half made, and refined the lowest, which it also tried at 24 other places. Another learned potential climbed from 32 copies of the lowest tops. DFT tried 3 of the lowest paths, and a lower one may exist. Moves between sites and conformers are taken to be faster than the step. One calculator jumped between all these structures, which is the likely cause of any warning on its trajectory's energy.", "known_errors": ["Against 15 barriers of small molecules on Ru, Rh, Ir and NiAl, derived from measurements (three are those of functionals that match molecular beams, one of them RPBE), the mean absolute error was 0.41 eV (46% of the mean size) in rev-vdW-DF2, 0.50 (55%) in r²SCAN+rVV10, 0.35 (39%) in optB88-vdW and 0.16 (18%) in RPBE. On average rev-vdW-DF2 put the 7 from the gas 0.56 eV (77%) too low, the 5 splittings on the surface 0.29 eV (31%) too low and the 3 recombinations 0.28 eV (22%) too high. In rev-vdW-DF2, 29 differences between them of over 0.2 eV (0.87 on average) were 58% off, and 86% had the right sign. So rev-vdW-DF2 missed our pass mark (0.2 eV and 25%, with differences under 50% off and 85% right in sign). RPBE met it. Trends between faces are barely tested. No measured case had a halogen, a precursor or a large ligand, or was on Mo or a silicide.", "A random 162 steps were searched again on PET-MAD alone, about three times as hard and from another seed. In rev-vdW-DF2 its top was over 0.1 eV lower (about 14% of a typical barrier) in 24, and that much higher in 11. Only 10 of the lower ones were converged saddles that lead to the products, and those were at most 0.5 eV lower.", "As a test of the program alone, VASP made r²SCAN+rVV10 single points on the same structures for 1099 steps of smaller fragments without spin. Its barriers differed from our DFT code's by a mean 0.004 eV (0.6% of their mean size), and by at most 0.03."], "outcome": "The top is a saddle that was converged on DFT's forces, with a negative curvature along its mode. DFT relaxations from its two sides gave the structures before and after it. Those could stop at 0.05 eV/Å, so either may be a shelf and no true minimum.", "top_above_the_reactants_eV": {"rev-vdW-DF2": 0.16, "r²SCAN+rVV10": 0.17, "optB88-vdW": 0.23, "RPBE": 0.17, "range": "0.07 eV, 38% of their mean size (0.07 eV without RPBE)"}, "reaction_energy_eV": {"rev-vdW-DF2": -0.29, "r²SCAN+rVV10": -0.36, "optB88-vdW": -0.19, "RPBE": -0.36, "range": "0.17 eV, 57% of their mean size (0.17 eV without RPBE)", "signs": "agree"}, "rates": {"about": "By transition-state theory, at kT/h over the highest in free energy of the top and the two sides, with no tunnelling, diffusion or count of equivalent paths. Where two fragments meet, a constant is per site, and is to be multiplied by both coverages. The adsorbate's atoms vibrate harmonically on a rigid slab, with imaginary modes and those under 50 cm⁻¹ raised to that, which understates the entropy of what is loosely bound.", "°C": [200, 300, 400], "forward": {"rev-vdW-DF2_zero_point_change_to_the_top_eV": -0.03, "rev-vdW-DF2_prefactor_over_the_top_at_300_°C_per_s": "1.0e+13", "log10_rate_constant_per_s": {"rev-vdW-DF2": [11.7, 11.9, 12.1], "r²SCAN+rVV10": [11.6, 11.9, 12.1], "optB88-vdW": [10.9, 11.3, 11.6], "RPBE": [11.5, 11.8, 12.0], "range": [0.8, 0.6, 0.5], "range_without_RPBE": [0.8, 0.6, 0.5]}}, "backward": {"rev-vdW-DF2_zero_point_change_to_the_top_eV": 0.01, "rev-vdW-DF2_prefactor_over_the_top_at_300_°C_per_s": "5.4e+12", "log10_rate_constant_per_s": {"rev-vdW-DF2": [7.8, 8.7, 9.3], "r²SCAN+rVV10": [7.1, 8.1, 8.8], "optB88-vdW": [8.2, 9.0, 9.6], "RPBE": [7.0, 8.0, 8.7], "range": [1.2, 1.0, 0.9], "range_without_RPBE": [1.1, 0.9, 0.8]}}}, "in_rev-vdW-DF2": {"apart": {"SiH2OCH3*": "O to 1 Si; Si to 2 Nb and 1 Si; H to 1 Nb", "CH3O*": "O to 1 Nb and 1 Si", "SiH2*": "Si to 2 Nb and 2 Si; H to 1 Nb"}, "along_the_path": {"before": {"eV_against_the_top_on_the_structures_mesh": -0.12, "parting_O5–Si6_Å": 1.87, "bonded": "O to 1 Si; Si to 2 Nb and 2 Si; H to 1 Nb"}, "top": {"eV_against_the_top_on_the_structures_mesh": 0.0, "parting_O5–Si6_Å": 2.37, "bonded": "O to 1 Si; Si to 2 Nb and 1 Si; H to 1 Nb"}, "after": {"eV_against_the_top_on_the_structures_mesh": -0.08, "parting_O5–Si6_Å": 3.05, "bonded": "O to 1 Si; Si to 2 Nb and 1 Si; H to 1 Nb"}}, "at_the_top": {"bonds_to_the_slab_Å": {"O5–Si(s)": [1.73], "Si6–Si(s)": [2.5], "Si6–Nb(s)": [2.6, 2.62], "H7–Nb(s)": [1.93]}, "own_bonds_Å": {"C1–H2": 1.1, "C1–H3": 1.1, "C1–H4": 1.1, "C1–O5": 1.44, "Si6–H7": 1.62, "Si6–H8": 1.49}, "bader_charge_e": -0.87, "bader_charges_e": {"C1": 0.46, "H2": 0.03, "H3": 0.03, "H4": 0.01, "O5": -1.34, "Si6": 1.14, "H7": -0.59, "H8": -0.61}, "work_function_eV": {"clean": 4.98, "with_it": 4.62}, "d_band_centre_of_the_bonded_atoms_when_clean_eV": 0.6, "largest_move_of_a_slab_atom_Å": 0.16, "wavenumbers_cm-1": "115i 62 104 123 179 199 258 297 454 505 576 679 980 1125 1145 1385 1410 1429 1437 1454 2133 2913 2985 3023", "structure_Å": "C1 0.00 0.00 2.20; H2 0.09 -0.49 3.18; H3 0.85 0.68 2.04; H4 -0.93 0.58 2.15; O5 -0.02 -1.03 1.19; Si6 -1.81 -2.48 0.64; H7 -0.43 -3.33 0.70; H8 -2.09 -2.44 2.11; Si(s) 0.65 -0.84 -0.39; Nb(s) -3.24 -2.21 -1.51; Nb(s) -0.21 -3.42 -1.21; Si(s) -2.69 -4.61 -0.32"}}, "doubts": ["Some of these results are doubtful; see the notes after them."], "notes_on_the_results": {"doubts": ["SiH2OCH3* moves an atom of the slab by 1.21 Å, so it doesn't simply lie on the face as that was cut."]}, "run_times": ["a search for a fragment's poses with the learned potential PET-MAD (95 atoms): 493 s on 16 vCPUs (AMD EPYC).", "a search for a step's saddles with the learned potential PET-MAD (95 atoms): 396 s on 16 vCPUs (AMD EPYC).", "rev-vdW-DF2 search for a saddle and its ends in our DFT code, with the learned potential PET-MAD choosing the steps (95 atoms): 524 s on 16 vCPUs (AMD EPYC).", "rev-vdW-DF2 relaxation of a slab in our DFT code (87 atoms): 33 s on 16 vCPUs (AMD EPYC).", "rev-vdW-DF2 single point on a slab in our DFT code, with a search for lower electronic states, 3 runs (87 to 95 atoms): 16 to 717 s each on 16 vCPUs (AMD EPYC, Intel Xeon).", "r²SCAN+rVV10 single point on a slab in our DFT code, with a search for lower electronic states, 2 runs (87 to 95 atoms): 89 to 240 s each on 16 vCPUs (AMD EPYC, Intel Xeon).", "optB88-vdW single point on a slab in our DFT code, with a search for lower electronic states, 2 runs (87 to 95 atoms): 48 to 52 s each on 16 vCPUs (AMD EPYC).", "RPBE single point on a slab in our DFT code, with a search for lower electronic states, 2 runs (87 to 95 atoms): 24 to 68 s each on 16 vCPUs (AMD EPYC, Intel Xeon).", "searches for saddles and their ends with a learned potential, and not DFT (95 atoms): 25 s on one shared H100.", "rev-vdW-DF2 force constants of an adsorbate by finite differences in our DFT code, 2 runs (95 atoms): 398 to 470 s each on 16 vCPUs (AMD EPYC)."]}